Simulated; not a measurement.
{"reaction": "LuH3 → LuH2 + H", "what": "Loss of H from lutetium trihydride as a radical, in the gas", "about": "Each species is calculated as one uncharged molecule in vacuum, in its lowest form found, whatever its form in a real solid, liquid or vapour. Molecules are chosen to fill series, and some have never been made.", "series": ["Loss of H from MH3 as a radical, in the gas", "Loss of X from LuX3 as a radical, in the gas"], "method": {"program": "The DFT code, in Gaussian basis sets, with all electrons and scalar relativity (X2C).", "structures": "Shapes, conformers and spins were searched with the learned potential OrbMol-v2. The lowest few of each spin were then relaxed in PBE0-D3(BJ), which also gave the harmonic vibrations. That used x2c-TZVPPall on C and H, and the energies' basis on other atoms.", "energies": "Single points on those structures, each with a search for lower electronic states, in x2c-TZVPPall (quadruple zeta from K on) with added diffuse functions, and with no counterpoise correction. Open shells are unrestricted, and so is a singlet where that lowers it. Each species has the spin that is lowest in ωB97M-V, which is the main method. ωB97M(2) is a double hybrid. Its second-order term can fail badly for a partly filled d shell, above all in the first row.", "CCSD(T)": "On restricted Hartree–Fock orbitals, in x2c-TZVPPall, plus MP2's change on going to x2c-QZVPPall with added diffuse functions. Hf to Hg instead have cc-pwCVTZ-PP and cc-pwCVQZ-PP, with core potentials. The valence is correlated, with any shells just under it, and the rest is frozen. It isn't extrapolated to a complete basis.", "thermal_terms": "An ideal gas at 1 bar, of rigid rotors with PBE0-D3(BJ)'s unscaled harmonic vibrations. The entropy of modes under about 100 cm⁻¹ is damped by Grimme's formula. Only one conformer counts, so entropies and free energies of floppy molecules are rough. All the methods share these terms, and the spin–orbit shift.", "charges_and_bond_orders": "Intrinsic charges and spin populations come from the DFT code's own form of intrinsic atomic orbitals, and bond orders are Wiberg–Mayer indices in similar orbitals.", "spin_orbit_coupling": "Its shift is that of self-consistent two-component PBE0, in a triple-zeta basis with spin–orbit core potentials on heavy atoms. A light degenerate radical has its first-order lowering instead, and a free F, Cl or Br atom has its hydride's shift plus that lowering (an atom's from the DFT code's built-in PBE atom)."}, "check_against_measurements": "This reaction counts as unchecked, as the check had too few cases like it. On 30 measured transition metals' bond enthalpies (nearly all to F, Cl or methyl, and none of them to Zr or Hf), ωB97M-V is off by a mean of 18 kJ/mol (4.8%), and passes the marks that were set beforehand.", "check_of_the_search": "Of 139 random reactions that were searched again, with 2.5 times the effort and other random starts, 0 of 263 species and 2 of 32 saddles came out over 4 kJ/mol lower. The largest fall in a barrier was 41 kJ/mol (13%). The reaction enthalpies moved by a mean of 0.1 kJ/mol (0.04%). That leaves out 1 whose repeat hadn't ended.", "products_less_reactants": {"enthalpy_at_298_K_kJ_per_mol": {"ωB97M-V": 307.1, "PBE0-D3(BJ)": 284.8, "r²SCAN-D4": 291.4, "ωB97M(2)": 293.6, "CCSD(T)": 304.4}, "agreement": "The 5 values agree on its sign. They span 22 kJ/mol, or 7% of ωB97M-V's.", "its_parts_kJ_per_mol": {"ωB97M-V electronic energy": 317.0, "spin–orbit shift": 0.0, "PBE0-D3(BJ) zero-point energy": -14.3, "heating to 298 K": 4.3}, "PBE0-D3(BJ)_entropy_at_298_K_J_per_mol_K": 106, "ωB97M-V_Gibbs_energy_at_1_bar_kJ_per_mol": {"298 K": 275, "500 K": 253, "700 K": 231}, "D3(BJ)_dispersion's_part_of_PBE0's_value_kJ_per_mol": 1.0}, "the_broken_bond_in_PBE0-D3(BJ)": {"ligand": "H", "distances_Å": {"Lu–H": 1.938}, "bond_order": 0.8, "relaxed_force_constant_N_per_m": 130, "ligand's_intrinsic_charge_e": -0.44, "ligand's_Bader_charge_e": -0.66, "electronic_energy_to_part_the_unrelaxed_fragments_kJ_per_mol": 294, "their_relaxation_afterwards_kJ_per_mol": {"the rest": 0, "the ligand": 0}}, "ceilings_on_the_rate": {"method": "A rough ceiling, as no path was searched: the equilibrium constant, times the rate at which the two products would rejoin if every collision of hard spheres 5 Å across did so, and at most kT/h. A barrier to rejoining, a change of spin or the need to line up makes the real rate lower, perhaps by powers of ten. It's the forward rate alone, in the high-pressure limit, so a small molecule at a reactor's pressure can be far slower, and a surface far faster. The rates aren't checked against measurements, and an error of 10 kJ/mol changes one 8-fold at 300 °C. The methods share their entropies, whose error can be tenfold too, and isn't in the spread.", "200 °C": {"log10_of_the_rate_per_s": {"ωB97M-V": -17.7, "PBE0-D3(BJ)": -15.3, "r²SCAN-D4": -16.0, "ωB97M(2)": -16.2, "CCSD(T)": -17.4}, "spread_across_methods_in_powers_of_ten": 2.5, "in_ωB97M-V": {"set_by": "the products' parting", "ΔH_kJ_per_mol": 308, "log10_of_the_prefactor_of_exp(−ΔH/RT)_per_s": 16.3}}, "300 °C": {"log10_of_the_rate_per_s": {"ωB97M-V": -11.8, "PBE0-D3(BJ)": -9.8, "r²SCAN-D4": -10.4, "ωB97M(2)": -10.6, "CCSD(T)": -11.6}, "spread_across_methods_in_powers_of_ten": 2.0, "in_ωB97M-V": {"set_by": "the products' parting", "ΔH_kJ_per_mol": 309, "log10_of_the_prefactor_of_exp(−ΔH/RT)_per_s": 16.3}}, "400 °C": {"log10_of_the_rate_per_s": {"ωB97M-V": -7.7, "PBE0-D3(BJ)": -5.9, "r²SCAN-D4": -6.4, "ωB97M(2)": -6.6, "CCSD(T)": -7.5}, "spread_across_methods_in_powers_of_ten": 1.7, "in_ωB97M-V": {"set_by": "the products' parting", "ΔH_kJ_per_mol": 309, "log10_of_the_prefactor_of_exp(−ΔH/RT)_per_s": 16.3}}}, "species": [{"species": "LuH3", "name": "lutetium trihydride", "formula": "H3Lu", "spin": "singlet", "starts_relaxed": {"by the learned potential": 16, "by DFT, until clearly higher": 3}, "in_PBE0-D3(BJ)": {"bonds_to_the_centre": [{"ligand": "H", "count": 3, "distances_Å": {"Lu–H": 1.938}, "bond_order": 0.8, "relaxed_force_constant_N_per_m": 130, "ligand's_intrinsic_charge_e": -0.44}], "angles_degrees": {"H–Lu–H": [117]}, "centre's_charge_e": {"intrinsic": 1.31, "Bader": 1.99}, "dipole_moment_D": 2.46, "highest_filled_level_eV": -7.17, "orbital_gap_eV": 5.11, "zero_point_energy_kJ_per_mol": 35.1, "entropy_at_298_K_J_per_mol_K": 252, "strongest_harmonic_infrared_bands_[cm⁻¹,km/mol]": [[172, 730], [580, 191], [1494, 1293], [1556, 12]], "atoms_Å": "Lu 0.000 0.000 0.000; H 1.189 -1.102 -1.062; H 0.287 1.916 -0.045; H -0.677 -0.760 1.650"}}, {"species": "LuH2", "name": "lutetium dihydride", "formula": "H2Lu", "spin": "doublet", "⟨S²⟩_in_ωB97M-V": 0.751, "starts_relaxed": {"by the learned potential": 8, "by DFT, until clearly higher": 3}, "in_PBE0-D3(BJ)": {"bonds_to_the_centre": [{"ligand": "H", "count": 2, "distances_Å": {"Lu–H": 1.924}, "bond_order": 0.82, "relaxed_force_constant_N_per_m": 133, "ligand's_intrinsic_charge_e": -0.42}], "angles_degrees": {"H–Lu–H": [116]}, "centre's_charge_e": {"intrinsic": 0.84, "Bader": 1.29}, "centre's_intrinsic_spin_population": 0.91, "dipole_moment_D": 2.26, "highest_filled_level_eV": -4.65, "orbital_gap_eV": 2.59, "zero_point_energy_kJ_per_mol": 20.9, "entropy_at_298_K_J_per_mol_K": 243, "strongest_harmonic_infrared_bands_[cm⁻¹,km/mol]": [[476, 87], [1479, 463], [1534, 171]], "atoms_Å": "Lu 0.000 0.000 0.000; H 1.855 0.082 0.502; H -0.607 1.394 -1.178"}}, {"species": "H", "name": "hydrogen atom", "formula": "H", "smiles": "[H]", "spin": "doublet", "⟨S²⟩_in_ωB97M-V": 0.75}], "run_times": ["search over shapes, conformers and spins, with the learned potential OrbMol-v2, 2 runs (3 to 4 atoms): 12 to 19 s each on 4 vCPUs (AMD EPYC).", "PBE0-D3(BJ) relaxations and vibrations, in the DFT code, 3 runs (1 to 4 atoms): 4 to 159 s each on 4 vCPUs (AMD EPYC, Intel Xeon).", "single points in four functionals, with PBE0's charges and bond orders, in the DFT code, 3 runs (1 to 4 atoms): 7 to 63 s each on 4 vCPUs (AMD EPYC, Intel Xeon).", "PBE0 single points without and with spin–orbit coupling, in the DFT code, 3 runs (1 to 4 atoms): 3 to 43 s each on 4 vCPUs (AMD EPYC).", "CCSD(T) in a triple-zeta basis, and MP2 in a quadruple-zeta one, in the DFT code (4 atoms): 13 s on 8 vCPUs (AMD EPYC).", "CCSD(T) in a triple-zeta basis, and MP2 in a quadruple-zeta one, in the DFT code, 2 runs (1 to 3 atoms): 2 to 48 s each on 4 vCPUs (AMD EPYC).", "PBE0-D3(BJ) single points of the two unrelaxed fragments, in the DFT code (3 atoms): 13 s on 4 vCPUs (AMD EPYC)."]}